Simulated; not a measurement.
{"formula": "TaPd6In", "space_group": "P4/mmm", "property": "optical response and colour of a metal", "method": {"name": "r²SCAN", "program": "dft", "known_error": "In our tests on 21 metals, its reflectance near 633 nm missed the measured one by 4 percentage points in the median, but by 19 to 28 in copper, TiN and AuAl₂, and in an earlier test by 38 in VN."}, "notes": ["The spectrum is that of independent particles, without local fields or spin–orbit coupling. The free electrons' damping isn't calculated, but taken as 0.1 eV. The transitions between bands are smeared by 0.1 eV, and their lifetimes, which would smooth peaks and dips, are left out.", "A reflectance is a flat surface's at normal incidence, and the colour is that of its mirror reflection in daylight. They and ε are means over polarisations. The film is free-standing and has that mean ε, and the sunlight is AM1.5G. The sphere is far smaller than the wavelength, and a value for a range is a mean over photon energy.", "The lowest plasmon is taken as the first energy at which ε₁ rises through zero with an ε₂ under 2, or under 5 if that zero is sharp."], "values": {"unscreened_plasma_energy_of_free_electrons_eV": 2.53, "least_unscreened_plasma_energy_over_polarisations_eV": 2.43, "polarisation_of_plasmon_and_onset": "none, as they are those of the mean ε", "lowest_plasmon_eV": null, "interband_onset_eV": null, "reflectance_percent": {"450 nm": 62, "550 nm": 66, "633 nm": 60, "650 nm": 61}, "permittivity_at_633_nm": {"ε1": 6.1, "ε2": 36}, "interband_ε2": {"0.5 eV": 11, "0.75 eV": 14, "1 eV": 41, "1.25 eV": 43, "1.5 eV": 45, "2 eV": 36, "3 eV": 19, "5 eV": 6.9}, "colour_CIELAB": {"L*": 84, "a*": -5, "b*": 1, "C*": 5}, "sunlight_absorbed_by_an_opaque_piece_percent": 38, "daylight_through_a_10_nm_film_percent": 10, "width_of_hyperbolic_range_eV": 0.0, "absorption_of_a_small_sphere_in_water_um2_per_um3": {"400 to 700 nm": 9.6, "700 to 1350 nm": 2.2}, "mean_interband_ε2_from_800_to_2500_nm": 32}, "structure": {"cell": {"a": 3.959, "c": 7.945}, "sites": [["Ta", "1a", 0, 0, 0], ["Pd", "1c", 0.5, 0.5, 0], ["Pd", "1d", 0.5, 0.5, 0.5], ["Pd", "4i", 0, 0.5, 0.238], ["In", "1b", 0, 0, 0.5]], "relaxed_in": "r²SCAN", "starting_structure": "a calculated one from the Alexandria database"}, "ground_state": {"method": "r²SCAN", "program": "dft", "energy_above_hull_meV_per_atom": 0, "magnetic_order": "none"}, "notes_on_the_results": {"notes": ["The DFT code found the electrons' ground state again for the spectrum, with its own PAW datasets, at the structure that an earlier build had relaxed. The spectrum's ε₁ includes, at each photon energy, the part from the empty bands above those that are summed, and from the atoms' cores where their datasets allow that.", "The free electrons' plasma energy is 2.53 eV (2.6 across c and 2.4 along c). The mean ε₁ first rises through zero at 0.36 eV, but with an ε₂ of 23 that is too damped to count as a plasmon. The mean ε has no plasmon up to 24 eV.", "Up to 8 eV, the mean ε₂ of the transitions between bands has a local peak of 49 at 1.2 eV. It is already over 1 at 0.3 eV, the lowest energy that is looked at, so no onset is given.", "The absorption of a small sphere of it in water has no strong, clear peak between 0.5 and 5 eV, but rises to 79 μm² per μm³ by 5 eV. The sphere's plasmon needs ε₁ near −3.5 and a small ε₂.", "From 2.19 eV to 2.30 eV, ε₁ is negative for one polarisation and positive for another. But to count as hyperbolic it has to be larger in size than ε₂ in both, and no such range is 0.05 eV wide. Within that stretch it comes nearest at 2.24 eV, where ε is −5.3 + 41i across c and 6.2 + 42i along c."]}, "run_times": {"this_property": ["r²SCAN single point with independent-particle optics (8 atoms, 486 k-points, 76 empty bands, k·p interpolation between the k-points): 1.8 min on 16 vCPUs (Intel Xeon)."]}}